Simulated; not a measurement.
{"formula": "Rh3PdZn4", "space_group": "P4/mmm", "property": "relaxed structure and formation energy", "method": {"name": "r²SCAN", "program": "dft", "known_error": "On alloys and other crystals with few anions or none in our tests, it missed measured formation enthalpies by 0.05 eV per atom and volumes by 1.5% on average. Its competing phases and elements may have used any of our builds. Put on one zero, their energies agreed within 0.13 meV per atom in nine of ten, but about one magnetic run in fifty ended in another state."}, "notes": ["A learned potential took the relaxation's first steps, and DFT finished it. No distortion of lower symmetry was looked for, except any that an order of spins or orbitals brings, so the crystal may be unstable against one.", "The hull is built from a list of measured and predicted phases of these elements, in the same method. Most of those were relaxed by a learned potential and then loosely by DFT, which in a few left the potential's cell as it was.", "In our tests the cohesive energies of 22 transition metals missed by 0.4 eV per atom on average, and a compound carries its elements' errors in proportion.", "The states at the Fermi level are averaged over about 0.1 eV.", "A label such as Rh1 counts that element's sites, in the structure's order.", "The formation energy is relative to fcc Rh, fcc Pd (ferromagnetic in r²SCAN, unlike the real metal; the moments lower that metal by about 10 meV per Pd atom) and hcp Zn."], "values": {"formation_energy_eV_per_atom": -0.499, "energy_above_hull_meV_per_atom": 1, "cohesive_energy_eV_per_atom": 3.79, "band_gap_eV": 0.0, "states_at_fermi_level_per_eV_per_atom": 0.37, "unenhanced_sommerfeld_coefficient_mJ_per_K2_per_mol_of_atoms": 0.87, "density_g_per_cm3": 10.45, "volume_Å3_per_atom": 13.44, "magnetic_order": "none", "dimensions_of_bonding": 3, "is_polar": false, "nearest_neighbours_Å": {"Rh–Zn": 2.57, "Pd–Zn": 2.63}, "neighbours": {"Rh1": "8 Zn at 2.59 Å and 6 Rh (2 at 2.97 and 4 at 3.00 Å)", "Rh2": "8 Zn (4 at 2.57 and 4 at 2.59 Å), 5 Rh (1 at 2.97 and 4 at 3.00 Å) and 1 Pd at 3.01 Å", "Pd": "8 Zn at 2.63 Å, 4 Pd at 3.00 Å and 2 Rh at 3.01 Å", "Zn1": "8 Rh at 2.59 Å and 6 Zn (1 at 2.94, 1 at 2.96 and 4 at 3.00 Å)", "Zn2": "4 Rh at 2.57 Å, 4 Pd at 2.63 Å and 5 Zn (1 at 2.94 and 4 at 3.00 Å)"}, "lowest_mixture_of_other_formulas": [{"formula": "Rh5PdZn6", "space_group": "Immm", "share_of_atoms": 0.75, "formation_energy_eV_per_atom": -0.478, "structure_is_by_analogy": true}, {"formula": "RhPdZn2", "space_group": "P4/mmm", "share_of_atoms": 0.25, "formation_energy_eV_per_atom": -0.563, "structure_is_from": "OQMD"}], "energy_above_that_mixture_meV_per_atom": 1}, "structure": {"cell": {"a": 2.999, "c": 11.95}, "sites": [["Rh", "1a", 0, 0, 0], ["Rh", "2g", 0, 0, 0.2484], ["Pd", "1b", 0, 0, 0.5], ["Zn", "2h", 0.5, 0.5, 0.1238], ["Zn", "2h", 0.5, 0.5, 0.3695]], "relaxed_in": "r²SCAN", "before_relaxation": {"source": "a calculated one from the Alexandria database", "space_group": "P4/mmm", "cell": {"a": 3.036, "c": 12.103}, "sites": [["Rh", "1a", 0, 0, 0], ["Rh", "2g", 0, 0, 0.2482], ["Pd", "1b", 0, 0, 0.5], ["Zn", "2h", 0.5, 0.5, 0.1238], ["Zn", "2h", 0.5, 0.5, 0.3699]]}}, "notes_on_the_results": {"notes": ["Another structure of this formula, one built by analogy with a form of Mg₄Rh₃Pd, in space group I4/mmm, lies 2 meV per atom below the crystal, which counts as a tie, and has nearly the same volume.", "No lower state came from starting with parallel spins."]}, "run_times": {"relaxation_and_ground_state": ["The learned potential PET-MAD, first guess at the structure, which DFT may not use (8 atoms): 14 s on 4 vCPUs (AMD EPYC).", "r²SCAN single point, 5 runs (8 atoms): from 7 s (288 k-points, light settings) to 14 s (288 k-points, spin-polarised, light settings) on 4 vCPUs (AMD EPYC), summing to 56 s.", "r²SCAN relaxation (8 atoms, 324 k-points, 4 steps): 14 s on 4 vCPUs (AMD EPYC).", "r²SCAN single point with band energies (8 atoms, 392 k-points, bands at 207 k-points): 24 s on 4 vCPUs (AMD EPYC).", "Together these used 7.2 vCPU-minutes."]}}